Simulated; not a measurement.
{"step": "IrHF5* + H* → IrF5* + H2*", "face": "IrAl(110)", "about": "Part of a network of reactions for the thermal atomic layer deposition of IrAl on itself. The slab was cut from the crystal at rev-vdW-DF2's lattice (a = 3.006 Å), and is 6.5 Å thick, with its lowest 50% of atoms held and Al and Ir outermost. In rev-vdW-DF2 it had the lowest surface energy, by only 1 to 3%, of 8 endings of 5 low-index faces that aren't polar, each in its smallest cell, at chemical potentials midway between those of the film's equilibria with its two neighbouring solids. In rev-vdW-DF2's tests of this slab with Cl, CO and an adatom, a finer k-mesh than the energies' moved an energy of adsorption by up to 0.04 eV (2.2%), a wider cell (where the site was the same) by 0.02 eV (1.0%), and more held layers by 0.08 eV (4.1%), where the percentages are of those energies' mean size.", "method": "Plane-wave PAW DFT in our DFT code. rev-vdW-DF2 made the structures and vibrations, from starts that learned potentials proposed, and r²SCAN+rVV10, optB88-vdW and RPBE are single points on those structures. optB88-vdW is close kin to rev-vdW-DF2, so their agreement shows little, and RPBE has no dispersion, so it binds large fragments too weakly. A star marks what is adsorbed. Each fragment is alone in its cell on a clean face, where a film that grows is crowded and rough. Energies are electronic, with no zero-point energy unless they say so. The slab is Al32Ir32, with its lowest 32 atoms held, in a cell of 1.02 nm² by 25 Å, with a dipole correction. Its k-mesh is 2×2 shifted for structures and 3×3 for energies, which are extrapolated from a Gaussian smearing of 0.2 eV. Each energy had a search for lower electronic states. rev-vdW-DF2's also tested for a magnet, and the other methods have spin only where it found one. Reactants and products are each at their lowest found, and apart, from runs that aren't among those timed here. For a metal complex that any cycle doses, a whole silane, H2, O2, O3 and N2O, that is only among the forms in which it lands from the gas.", "search": "The learned potential PET-MAD began 36 scans and 80 guesses with the bonds half made, and refined the lowest.", "known_errors": ["Against 9 binding energies of H, O and small molecules on Ru, Rh and Ir, derived from measurements, the mean absolute error was 0.33 eV (29% of the mean size) in rev-vdW-DF2, 0.49 (43%) in r²SCAN+rVV10, 0.33 (29%) in optB88-vdW and 0.29 (25%) in RPBE. In rev-vdW-DF2, all of them were too strong. RPBE's error is mostly that of NH₃ and two alkanes, which it binds too weakly or not at all. In rev-vdW-DF2, 7 differences between them of over 0.2 eV (0.61 on average) were 25% off, and 100% had the right sign. So rev-vdW-DF2 missed our pass mark (0.2 eV and 25%, with differences under 50% off and 85% right in sign). Trends between faces are barely tested. No measured case had a halogen, a precursor or a large ligand, or was on Mo or a compound.", "In all 26 whole reactions that were checked against tabulated enthalpies (of metal halides, carbonyls and RuO₄), all four methods put the way from the gaseous precursor to the film too far uphill, by a mean 1.6 to 1.9 eV a molecule (47% to 57% of the mean size). Their spread doesn't show this error, and how it's shared among the steps is unknown.", "A random 162 steps were searched again on PET-MAD alone, about three times as hard and from another seed. In rev-vdW-DF2 its top was over 0.1 eV lower (about 14% of a typical barrier) in 24, and that much higher in 11. Only 10 of the lower ones were converged saddles that lead to the products, and those were at most 0.5 eV lower.", "As a test of the program alone, VASP made r²SCAN+rVV10 single points on the same structures for 1099 steps of smaller fragments without spin. Its barriers differed from our DFT code's by a mean 0.004 eV (0.6% of their mean size), and by at most 0.03."], "outcome": "Its barrier is unknown, which doesn't show that the step is slow. The search with the potential found no path from these reactants to these products.", "reaction_energy_eV": {"rev-vdW-DF2": 0.22, "r²SCAN+rVV10": 0.44, "optB88-vdW": 0.15, "RPBE": 0.08, "range": "0.36 eV, 162% of their mean size (0.29 eV without RPBE)", "signs": "agree"}, "run_times": ["a search for a fragment's poses with the learned potential PET-MAD (71 atoms): 686 s on 16 vCPUs (Intel Xeon).", "a search for a step's saddles with the learned potential PET-MAD (72 atoms): 888 s on 16 vCPUs (Intel Xeon)."]}